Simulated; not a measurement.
{"formula": "Ba2SnO4", "space_group": "I4/mmm", "property": "barrier to an ion's migration", "of": {"ion": "Ba", "charge": 2, "mechanism": "vacancy", "path": "the easiest"}, "method": {"name": "r²SCAN in a supercell, on paths from nudged elastic bands in the learned potential PET-MAD", "program": "The DFT code, with UPET 0.3.1 and ASE 3.30 for the paths", "known_error": "For doubly charged ions in crystals without moments we have compared only four barriers with measurements, which plain r²SCAN missed by 0.1 to 0.3 eV, three of them too low."}, "notes": ["The barrier is the least energy, above the lowest form of one isolated vacancy, at which the hops that were found join into an endless path. The energy to make the vacancy, its binding to other defects, and zero-point motion are left out.", "The supercell has 63 atoms and repeats every 11.1 Å, with the crystal's lattice held. The vacancy is made by removing Ba²⁺, against a uniform background charge, so no polaron goes with it.", "The potential's own values and the size corrections come from structures that the learned potential PET-MAD relaxed and DFT didn't. The potential was trained on r²SCAN, and has no notion of charge.", "Each energy has its own size correction, for the strain between the defect and its periodic copies, which the potential finds in a cell of 252 atoms. By a sum over point charges, the charge's interaction with its copies makes the barrier too high by about 1.0 eV divided by the static permittivity, which wasn't calculated.", "Fixed settings of the search for hops, unless a run says otherwise: BFGS relaxes the defect's forms to 0.015 eV/Å or for 150 steps, whichever comes first. A band starts with 5 to 9 images between its ends, and has springs of 1 eV/Å² and the improved tangent. FIRE moves it to 0.3 eV/Å or for 25 steps, and then, with its top image climbing and looser limits for the others, to 0.04 eV/Å or for 80 steps. A band that passes a resting place is split there. A top image that hasn't settled is then moved on its own, by BFGS. A hop is given up if its ends relax to other places, if over 0.12 eV/Å is left on its top image, or if an atom jumps over 2.2 Å between images. In a larger cell BFGS relaxes each form and saddle to 0.01 eV/Å or for 110 steps, with a saddle kept from moving along its band. Any band still running 120 minutes into the search is stopped, and so is any relaxation at 180 minutes.", "Fixed settings of DFT's correction of a hop: it takes up to 10 quasi-Newton steps, which start from the potential's force constants and move no atom over 0.2 Å. They end once the next is predicted to change the energy by under 0.02 eV, or 0.06 after the last that is allowed, and that change is added. A saddle whose first forces reach 0.15 eV/Å (rms) is also tested by a step off it, if any step is left.", "The values leave out spin–orbit coupling.", "The remaining notes are on the crystal's structure and ground state.", "The gap in r²SCAN is typically 20 to 30% too narrow, by our tests."], "caution": "Some of these results are doubtful; see the notes after them.", "values": {"barrier_eV": 1.79, "path_crosses_the_crystal": "in the ab plane", "hops_calculated_in_DFT": [{"between": "two Ba sites", "length_Å": 4.04, "saddle_above_the_lowest_form_eV": 1.79}, {"between": "two Ba sites", "length_Å": 4.16, "direction": "along a", "saddle_above_the_lowest_form_eV": 1.97}], "neighbours_of_the_moving_ion": {"at_the_limiting_saddle": "2 O at 2.40 Å, 4 more O at 2.97 to 3.24 Å and 2 Ba at 3.32 Å", "nearest_other_atom_there": "Sn at 3.73 Å", "nearest_O_there_had_they_not_moved": "2.04 Å", "nearest_O_when_it_is_on_its_lattice_site": "9 at 2.65 to 2.94 Å"}, "size_correction_in_the_barrier_eV": 0.04, "by_the_learned_potential_alone": {"barrier_eV": 1.79, "energies_along_the_limiting_hop_without_size_correction_eV": [0.0, 0.22, 0.77, 1.48, 1.75, 1.48, 0.8, 0.24, 0.03], "limiting_hop_bows_by_Å": 0.6}}, "structure": {"cell": {"a": 4.158, "c": 13.315}, "sites": [["Ba", "4e", 0, 0, 0.3539], ["Sn", "2a", 0, 0, 0], ["O", "4c", 0, 0.5, 0], ["O", "4e", 0, 0, 0.1552]], "relaxed_in": "r²SCAN", "starting_structure": "a measured one from the Crystallography Open Database"}, "ground_state": {"method": "r²SCAN", "program": "dft", "energy_above_hull_meV_per_atom": 0, "magnetic_order": "none"}, "notes_on_the_results": {"notes": ["For the lowest vacancy and the other saddle, DFT's energy is that of a structure which the potential relaxed and DFT didn't, since DFT's forces on it were already small.", "On the potential's vacancy and saddle, r²SCAN found forces of 0.09 eV/Å (rms). Relaxing the saddle in r²SCAN moved atoms by up to 0.02 Å. That took 1 step for the saddle.", "No barrier is given for all three directions, since one candidate hop's saddle wasn't reached or wasn't sought, and the learned potential's rough energy halfway along it leaves open that this hop gives a lower path.", "In the supercell the potential has 1.75 eV for the saddle that limits its own easiest path, and on the same structures, with no atom moved, a second potential, PET-OMat, has 1.80 eV.", "The search follows a limited number of forms and hops, and can miss a lower path. Of 4 candidate hops, 3 were followed to a saddle."]}, "run_times": {"this_property": ["The learned potential PET-MAD, relaxations and nudged elastic bands for a vacancy's hops (62 atoms, at least 3 paths, minima and saddles relaxed again with 251 atoms): 6.8 min on 16 vCPUs (AMD EPYC).", "The learned potential PET-MAD, finite-difference Hessian to precondition DFT's steps, 3 runs (62 atoms): 40 to 54 s each on 4 vCPUs (AMD EPYC), summing to 2.4 min.", "r²SCAN single point, 4 runs (62 atoms, 1 k-point, charged cell): 16 to 19 s each on 4 vCPUs (AMD EPYC), summing to 71 s.", "Together these used 2.1 vCPU-hours."]}}